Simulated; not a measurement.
{"formula": "Na4AgCl5", "space_group": "Immm", "property": "orbital make-up of the electronic states", "method": {"name": "r²SCAN, with Löwdin's projections of the states", "program": "our DFT code", "known_error": "In our tests on 61 crystals, our DFT code and VASP agreed within 0.05 eV on a centre and 1 point on a share nine times in ten, but another choice of orbitals often changes a share by 10 to 60% of itself, and typically moves a centre by 0.1 eV, or by 0.3 for an early metal's d and 0.7 for a metal's p."}, "notes": ["Our DFT code projects the states on free atoms' orbitals, made orthogonal by Löwdin's method, and our own script averages over energy, so counts and shares are approximate.", "A shell's centre is the mean energy of the middle 80% of its filled states, over all its element's atoms, and its marks are the means around their 10% and 90% points. Its count includes its share of the bonds, so a formally empty shell has one too.", "Energies are from the valence-band top, and states are counted down to −12 eV, or −17 for Cl 3p. A shell may have gaps between its marks, so its centre is a mean and needn't be a level. Weight in a distant band can pull a mark far out, and the centre too.", "The shares of the highest filled and the lowest empty state are means over any states that are degenerate with them. Those within 0.3 eV can differ, since a flatter band nearby can outweigh that state.", "The remaining notes are on the crystal's structure and ground state.", "r²SCAN puts Cu's and Ag's filled d levels too high, so such a compound's gap is typically 1 to 2 eV too narrow, and can close."], "caution": "Some of these results are doubtful; see the notes after them.", "structure": {"cell": {"a": 3.966, "b": 5.591, "c": 19.746}, "sites": [["Na", "4i", 0, 0, 0.1998], ["Na", "4i", 0, 0, 0.401], ["Ag", "2a", 0, 0, 0], ["Cl", "2d", 0.5, 0, 0.5], ["Cl", "4j", 0.5, 0, 0.0993], ["Cl", "4j", 0.5, 0, 0.3002]], "relaxed_in": "r²SCAN", "starting_structure": "a calculated one from the Materials Project"}, "values": {"filled_shells": {"Ag 4d": {"electrons_per_atom": 9.9, "centre_eV": -1.75, "lower_mark_eV": -3.4, "upper_mark_eV": -0.5}, "Cl 3p": {"electrons_per_atom": 5.7, "centre_eV": -2.58, "lower_mark_eV": -3.6, "upper_mark_eV": -1.5}}, "shares_within_0.3_eV_of_the_valence_band_top_percent": {"Ag 4d": 52, "Cl 3p": 46, "the rest": 2}, "shares_within_0.3_eV_of_the_conduction_band_bottom_percent": {"Cl 3p": 8, "the rest": 92}, "shares_of_the_highest_filled_state_percent": {"Ag 4d": 51, "Cl 3p": 47, "the rest": 2}, "shares_of_the_lowest_empty_state_percent": {"Cl 3p": 5, "the rest": 95}}, "ground_state": {"method": "r²SCAN", "program": "our DFT code", "energy_above_hull_meV_per_atom": 2, "magnetic_order": "none"}, "notes_on_the_results": {"notes": ["The rest of the states lies in shells that aren't named, such as most elements' outer s, or in no orbital, as between the atoms. At the conduction-band bottom it is so large that the named shells are a poor description. Most metals' empty p shells aren't projected on, so their neighbours' counts and shares take in part of that weight."]}, "run_times": {"this_property": ["Our DFT code, r²SCAN single point with density of states (10 atoms, 7×7×7 k-mesh, 14×14×14 k-mesh for the density of states): 44 s on 16 vCPUs (Intel Xeon)."]}}